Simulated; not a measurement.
{"series": "Ions by the loss of L from GaH3L (L neutral), in the gas", "what_changes": "the ligand L", "about": "These values are gathered from the members' own records, and the series may have further members that aren't given here. A pair of members is compared in the methods that have both. The methods disagree on it if two put it in opposite orders, each by more than any stated margin, and it's otherwise too close to tell if one is within that margin. Signs are counted likewise. A percentage is null where the mean size is within the margin. Agreement between methods doesn't show that they're right.", "quantities": [{"quantity": "the threshold at 0 K of dissociative ionisation, in eV", "methods_and_checks": ["A threshold is the least energy that an electron has to bring for the parts at rest, with no barrier or resonance calculated, and a negative one means that the step gives out energy. Single points in PySCF, in a triple-zeta basis with diffuse functions (quadruple zeta for CCSD(T)), on ωB97X-D3(BJ) structures, with a shared spin–orbit shift and, unless the value is vertical, zero-point energy. A member may never have been made. Each ion has the lowest form that any start reached. Other isomers weren't searched for, and may lie lower. The check that follows covers only the members that are marked as within it. On 16 measured thresholds of dissociative ionisation (of halomethanes, three hydrides and three carbonyls), ωB97M-V is off by a mean of 0.25 eV (2.1%), which passes the limit of 3% that was set beforehand, as do its trends."], "members": [{"member": "e⁻ + GaH3(C2H4) → GaH3⁺ (as loosely held pieces) + C2H4 + 2 e⁻ (L = C2H4, ethylene)", "note": "GaH3⁺ has 1 stretched or broken Ga–H bond (2.17 Å). Without the long bond, its pieces are GaH2 (Hirshfeld charge +0.82) and H (Hirshfeld charge +0.18). So this value isn't comparable with an intact ion's.", "ωB97M-V": 10.58, "PBE0-D3(BJ)": 10.48, "r²SCAN-D4": 10.57, "B2GP-PLYP-D3(BJ)": 10.48, "CCSD(T)": 10.61}, {"member": "e⁻ + GaH3(CO) → GaH3⁺ (as loosely held pieces) + CO + 2 e⁻ (L = CO, carbonyl)", "note": "GaH3⁺ has 1 stretched or broken Ga–H bond (2.17 Å). Without the long bond, its pieces are GaH2 (Hirshfeld charge +0.82) and H (Hirshfeld charge +0.18). So this value isn't comparable with an intact ion's.", "ωB97M-V": 10.52, "PBE0-D3(BJ)": 10.45, "r²SCAN-D4": 10.56, "B2GP-PLYP-D3(BJ)": 10.45, "CCSD(T)": 10.57}, {"member": "e⁻ + GaH3(PH3) → GaH3⁺ (as loosely held pieces) + PH3 + 2 e⁻ (L = PH3, phosphine)", "note": "GaH3⁺ has 1 stretched or broken Ga–H bond (2.17 Å). Without the long bond, its pieces are GaH2 (Hirshfeld charge +0.82) and H (Hirshfeld charge +0.18). So this value isn't comparable with an intact ion's.", "ωB97M-V": 10.67, "PBE0-D3(BJ)": 10.63, "r²SCAN-D4": 10.72, "B2GP-PLYP-D3(BJ)": 10.65, "CCSD(T)": 10.75}, {"member": "e⁻ + GaH3(PMe3) → GaH3⁺ (as loosely held pieces) + PMe3 + 2 e⁻ (L = PMe3, trimethylphosphine)", "note": "GaH3⁺ has 1 stretched or broken Ga–H bond (2.17 Å). Without the long bond, its pieces are GaH2 (Hirshfeld charge +0.82) and H (Hirshfeld charge +0.18). So this value isn't comparable with an intact ion's.", "ωB97M-V": 11.2, "PBE0-D3(BJ)": 11.2, "r²SCAN-D4": 11.29, "B2GP-PLYP-D3(BJ)": 11.2, "CCSD(T)": 11.29}, {"member": "e⁻ + GaH3(AsH3) → GaH3⁺ (as loosely held pieces) + AsH3 + 2 e⁻ (L = AsH3, arsine)", "note": "GaH3⁺ has 1 stretched or broken Ga–H bond (2.17 Å). Without the long bond, its pieces are GaH2 (Hirshfeld charge +0.82) and H (Hirshfeld charge +0.18). So this value isn't comparable with an intact ion's.", "ωB97M-V": 10.58, "PBE0-D3(BJ)": 10.52, "r²SCAN-D4": 10.58, "B2GP-PLYP-D3(BJ)": 10.55, "CCSD(T)": 10.64}, {"member": "e⁻ + GaH3(NH3) → GaH3⁺ (as loosely held pieces) + NH3 + 2 e⁻ (L = NH3, ammine)", "note": "GaH3⁺ has 1 stretched or broken Ga–H bond (2.17 Å). Without the long bond, its pieces are GaH2 (Hirshfeld charge +0.82) and H (Hirshfeld charge +0.18). So this value isn't comparable with an intact ion's.", "ωB97M-V": 11.05, "PBE0-D3(BJ)": 10.93, "r²SCAN-D4": 11.04, "B2GP-PLYP-D3(BJ)": 10.96, "CCSD(T)": 11.12}, {"member": "e⁻ + GaH3(NHMe2) → GaH3⁺ (as loosely held pieces) + HNMe2 + 2 e⁻ (L = NHMe2, dimethylamine)", "note": "GaH3⁺ has 1 stretched or broken Ga–H bond (2.17 Å). Without the long bond, its pieces are GaH2 (Hirshfeld charge +0.82) and H (Hirshfeld charge +0.18). So this value isn't comparable with an intact ion's.", "ωB97M-V": 11.27, "PBE0-D3(BJ)": 11.14, "r²SCAN-D4": 11.26, "B2GP-PLYP-D3(BJ)": 11.22, "CCSD(T)": 11.4}, {"member": "e⁻ + GaH3(NMe3) → GaH3⁺ (as loosely held pieces) + NMe3 + 2 e⁻ (L = NMe3, trimethylamine)", "note": "GaH3⁺ has 1 stretched or broken Ga–H bond (2.17 Å). Without the long bond, its pieces are GaH2 (Hirshfeld charge +0.82) and H (Hirshfeld charge +0.18). So this value isn't comparable with an intact ion's.", "ωB97M-V": 11.3, "PBE0-D3(BJ)": 11.14, "r²SCAN-D4": 11.27, "B2GP-PLYP-D3(BJ)": 11.27, "CCSD(T)": 11.44}, {"member": "e⁻ + GaH3(py) → GaH3⁺ (as loosely held pieces) + pyridine + 2 e⁻ (L = py, pyridine)", "note": "GaH3⁺ has 1 stretched or broken Ga–H bond (2.17 Å). Without the long bond, its pieces are GaH2 (Hirshfeld charge +0.82) and H (Hirshfeld charge +0.18). So this value isn't comparable with an intact ion's.", "ωB97M-V": 11.16, "PBE0-D3(BJ)": 11.05, "r²SCAN-D4": 11.17, "B2GP-PLYP-D3(BJ)": 11.13, "CCSD(T)": 11.28}, {"member": "e⁻ + GaH3(NCMe) → GaH3⁺ (as loosely held pieces) + MeCN + 2 e⁻ (L = NCMe, acetonitrile)", "note": "GaH3⁺ has 1 stretched or broken Ga–H bond (2.17 Å). Without the long bond, its pieces are GaH2 (Hirshfeld charge +0.82) and H (Hirshfeld charge +0.18). So this value isn't comparable with an intact ion's.", "ωB97M-V": 10.81, "PBE0-D3(BJ)": 10.69, "r²SCAN-D4": 10.8, "B2GP-PLYP-D3(BJ)": 10.74, "CCSD(T)": 10.88}, {"member": "e⁻ + GaH3(OH2) → GaH3⁺ (as loosely held pieces) + H2O + 2 e⁻ (L = OH2, aqua)", "note": "GaH3⁺ has 1 stretched or broken Ga–H bond (2.17 Å). Without the long bond, its pieces are GaH2 (Hirshfeld charge +0.82) and H (Hirshfeld charge +0.18). So this value isn't comparable with an intact ion's.", "ωB97M-V": 10.7, "PBE0-D3(BJ)": 10.55, "r²SCAN-D4": 10.67, "B2GP-PLYP-D3(BJ)": 10.59, "CCSD(T)": 10.75}, {"member": "e⁻ + GaH3(OMe2) → GaH3⁺ (as loosely held pieces) + Me2O + 2 e⁻ (L = OMe2, dimethyl ether)", "note": "GaH3⁺ has 1 stretched or broken Ga–H bond (2.17 Å). Without the long bond, its pieces are GaH2 (Hirshfeld charge +0.82) and H (Hirshfeld charge +0.18). So this value isn't comparable with an intact ion's.", "ωB97M-V": 10.88, "PBE0-D3(BJ)": 10.7, "r²SCAN-D4": 10.83, "B2GP-PLYP-D3(BJ)": 10.81, "CCSD(T)": 10.98}, {"member": "e⁻ + GaH3(thf) → GaH3⁺ (as loosely held pieces) + THF + 2 e⁻ (L = thf, tetrahydrofuran)", "note": "GaH3⁺ has 1 stretched or broken Ga–H bond (2.17 Å). Without the long bond, its pieces are GaH2 (Hirshfeld charge +0.82) and H (Hirshfeld charge +0.18). So this value isn't comparable with an intact ion's.", "ωB97M-V": 10.95, "PBE0-D3(BJ)": 10.77, "r²SCAN-D4": 10.9, "B2GP-PLYP-D3(BJ)": 10.89, "CCSD(T)": 11.06}, {"member": "e⁻ + GaH3(SMe2) → GaH3⁺ (as loosely held pieces) + Me2S + 2 e⁻ (L = SMe2, dimethyl sulfide)", "note": "GaH3⁺ has 1 stretched or broken Ga–H bond (2.17 Å). Without the long bond, its pieces are GaH2 (Hirshfeld charge +0.82) and H (Hirshfeld charge +0.18). So this value isn't comparable with an intact ion's.", "ωB97M-V": 10.96, "PBE0-D3(BJ)": 10.88, "r²SCAN-D4": 10.99, "B2GP-PLYP-D3(BJ)": 10.9, "CCSD(T)": 11.02}], "agreement": {"margin": 0.05, "all methods": {"on_each_member's_sign": {"agree": 14, "disagree": 0}, "on_each_pair's_order": {"agree": 78, "disagree": 2, "too_close_to_tell": 11}}, "PBE0-D3(BJ) against ωB97M-V": {"on_each_member's_sign": {"agree": 14, "disagree": 0}, "on_each_pair's_order": {"agree": 80, "disagree": 2, "too_close_to_tell": 9}, "mean_difference": -0.107, "mean_absolute_difference_as_percent_of_the_mean_size": 1.0, "mean_absolute_difference_in_changes_between_members_as_percent_of_their_mean_size": 19.5}, "r²SCAN-D4 against ωB97M-V": {"on_each_member's_sign": {"agree": 14, "disagree": 0}, "on_each_pair's_order": {"agree": 80, "disagree": 0, "too_close_to_tell": 11}, "mean_difference": 0.00143, "mean_absolute_difference_as_percent_of_the_mean_size": 0.3, "mean_absolute_difference_in_changes_between_members_as_percent_of_their_mean_size": 14.1}, "B2GP-PLYP-D3(BJ) against ωB97M-V": {"on_each_member's_sign": {"agree": 14, "disagree": 0}, "on_each_pair's_order": {"agree": 83, "disagree": 0, "too_close_to_tell": 8}, "mean_difference": -0.0564, "mean_absolute_difference_as_percent_of_the_mean_size": 0.5, "mean_absolute_difference_in_changes_between_members_as_percent_of_their_mean_size": 11.7}, "CCSD(T) against ωB97M-V": {"on_each_member's_sign": {"agree": 14, "disagree": 0}, "on_each_pair's_order": {"agree": 84, "disagree": 0, "too_close_to_tell": 7}, "mean_difference": 0.0829, "mean_absolute_difference_as_percent_of_the_mean_size": 0.8, "mean_absolute_difference_in_changes_between_members_as_percent_of_their_mean_size": 12.3}}}, {"quantity": "the threshold at 0 K of dissociative attachment, with the electron on what remains, in eV", "methods_and_checks": ["A threshold is the least energy that an electron has to bring for the parts at rest, with no barrier or resonance calculated, and a negative one means that the step gives out energy. Single points in PySCF, in a triple-zeta basis with diffuse functions (quadruple zeta for CCSD(T)), on ωB97X-D3(BJ) structures, with a shared spin–orbit shift and, unless the value is vertical, zero-point energy. A member may never have been made. Each ion has the lowest form that any start reached. Other isomers weren't searched for, and may lie lower. Thresholds of attachment aren't checked against measurements."], "members": [{"member": "e⁻ + GaH3(C2H4) → GaH3⁻ + C2H4 (L = C2H4, ethylene)", "ωB97M-V": 0.09, "PBE0-D3(BJ)": 0.03, "r²SCAN-D4": -0.04, "B2GP-PLYP-D3(BJ)": 0.13, "CCSD(T)": 0.03}, {"member": "e⁻ + GaH3(CO) → GaH3⁻ + CO (L = CO, carbonyl)", "ωB97M-V": 0.02, "PBE0-D3(BJ)": 0.01, "r²SCAN-D4": -0.04, "B2GP-PLYP-D3(BJ)": 0.1, "CCSD(T)": -0.01}, {"member": "e⁻ + GaH3(PH3) → GaH3⁻ + PH3 (L = PH3, phosphine)", "ωB97M-V": 0.18, "PBE0-D3(BJ)": 0.19, "r²SCAN-D4": 0.11, "B2GP-PLYP-D3(BJ)": 0.3, "CCSD(T)": 0.17}, {"member": "e⁻ + GaH3(PMe3) → GaH3⁻ + PMe3 (L = PMe3, trimethylphosphine)", "ωB97M-V": 0.71, "PBE0-D3(BJ)": 0.75, "r²SCAN-D4": 0.69, "B2GP-PLYP-D3(BJ)": 0.85, "CCSD(T)": 0.71}, {"member": "e⁻ + GaH3(AsH3) → GaH3⁻ + AsH3 (L = AsH3, arsine)", "ωB97M-V": 0.08, "PBE0-D3(BJ)": 0.07, "r²SCAN-D4": -0.02, "B2GP-PLYP-D3(BJ)": 0.2, "CCSD(T)": 0.06}, {"member": "e⁻ + GaH3(NH3) → GaH3⁻ + NH3 (L = NH3, ammine)", "ωB97M-V": 0.55, "PBE0-D3(BJ)": 0.49, "r²SCAN-D4": 0.43, "B2GP-PLYP-D3(BJ)": 0.61, "CCSD(T)": 0.54}, {"member": "e⁻ + GaH3(NHMe2) → GaH3⁻ + HNMe2 (L = NHMe2, dimethylamine)", "ωB97M-V": 0.78, "PBE0-D3(BJ)": 0.69, "r²SCAN-D4": 0.65, "B2GP-PLYP-D3(BJ)": 0.87, "CCSD(T)": 0.81}, {"member": "e⁻ + GaH3(NMe3) → GaH3⁻ + NMe3 (L = NMe3, trimethylamine)", "ωB97M-V": 0.81, "PBE0-D3(BJ)": 0.69, "r²SCAN-D4": 0.66, "B2GP-PLYP-D3(BJ)": 0.92, "CCSD(T)": 0.86}, {"member": "e⁻ + GaH3(py) → GaH3⁻ + pyridine (L = py, pyridine)", "ωB97M-V": 0.67, "PBE0-D3(BJ)": 0.6, "r²SCAN-D4": 0.56, "B2GP-PLYP-D3(BJ)": 0.78, "CCSD(T)": 0.7}, {"member": "e⁻ + GaH3(NCMe) → GaH3⁻ + MeCN (L = NCMe, acetonitrile)", "ωB97M-V": 0.31, "PBE0-D3(BJ)": 0.24, "r²SCAN-D4": 0.19, "B2GP-PLYP-D3(BJ)": 0.39, "CCSD(T)": 0.29}, {"member": "e⁻ + GaH3(OH2) → GaH3⁻ + H2O (L = OH2, aqua)", "ωB97M-V": 0.21, "PBE0-D3(BJ)": 0.1, "r²SCAN-D4": 0.06, "B2GP-PLYP-D3(BJ)": 0.24, "CCSD(T)": 0.16}, {"member": "e⁻ + GaH3(OMe2) → GaH3⁻ + Me2O (L = OMe2, dimethyl ether)", "ωB97M-V": 0.38, "PBE0-D3(BJ)": 0.25, "r²SCAN-D4": 0.23, "B2GP-PLYP-D3(BJ)": 0.46, "CCSD(T)": 0.4}, {"member": "e⁻ + GaH3(thf) → GaH3⁻ + THF (L = thf, tetrahydrofuran)", "ωB97M-V": 0.46, "PBE0-D3(BJ)": 0.32, "r²SCAN-D4": 0.29, "B2GP-PLYP-D3(BJ)": 0.54, "CCSD(T)": 0.47}, {"member": "e⁻ + GaH3(SMe2) → GaH3⁻ + Me2S (L = SMe2, dimethyl sulfide)", "ωB97M-V": 0.46, "PBE0-D3(BJ)": 0.43, "r²SCAN-D4": 0.38, "B2GP-PLYP-D3(BJ)": 0.55, "CCSD(T)": 0.44}], "agreement": {"margin": 0.05, "all methods": {"on_each_member's_sign": {"agree": 11, "disagree": 0, "too_close_to_tell": 3}, "on_each_pair's_order": {"agree": 77, "disagree": 2, "too_close_to_tell": 12}}, "PBE0-D3(BJ) against ωB97M-V": {"on_each_member's_sign": {"agree": 12, "disagree": 0, "too_close_to_tell": 2}, "on_each_pair's_order": {"agree": 80, "disagree": 2, "too_close_to_tell": 9}, "mean_difference": -0.0607, "mean_absolute_difference_as_percent_of_the_mean_size": 16.6, "mean_absolute_difference_in_changes_between_members_as_percent_of_their_mean_size": 20.2}, "r²SCAN-D4 against ωB97M-V": {"on_each_member's_sign": {"agree": 11, "disagree": 0, "too_close_to_tell": 3}, "on_each_pair's_order": {"agree": 80, "disagree": 0, "too_close_to_tell": 11}, "mean_difference": -0.111, "mean_absolute_difference_as_percent_of_the_mean_size": 27.3, "mean_absolute_difference_in_changes_between_members_as_percent_of_their_mean_size": 14.9}, "B2GP-PLYP-D3(BJ) against ωB97M-V": {"on_each_member's_sign": {"agree": 13, "disagree": 0, "too_close_to_tell": 1}, "on_each_pair's_order": {"agree": 83, "disagree": 0, "too_close_to_tell": 8}, "mean_difference": 0.0879, "mean_absolute_difference_as_percent_of_the_mean_size": 21.5, "mean_absolute_difference_in_changes_between_members_as_percent_of_their_mean_size": 11.1}, "CCSD(T) against ωB97M-V": {"on_each_member's_sign": {"agree": 12, "disagree": 0, "too_close_to_tell": 2}, "on_each_pair's_order": {"agree": 84, "disagree": 0, "too_close_to_tell": 7}, "mean_difference": -0.00571, "mean_absolute_difference_as_percent_of_the_mean_size": 6.3, "mean_absolute_difference_in_changes_between_members_as_percent_of_their_mean_size": 11.4}}}]}